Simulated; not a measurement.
{"formula": "InS", "space_group": "R3m", "property": "point defect", "of": {"defect": "P on S's site", "site": ["S", "3a", 0, 0, 0.2853]}, "method": {"name": "HSE06 supercell at one k-point, with the atoms held where r²SCAN+rVV10 left them after a search in PBEsol, and corrected for its size", "program": "VASP 6.6.1, with our DFT code for the band gap and the permittivities, and pydefect 0.10.1 for the correction"}, "notes": ["Only the nearest neighbours are listed, so longer bonds may be left out.", "The remaining notes are on the crystal's structure and ground state.", "The gap in r²SCAN+rVV10 is typically 20 to 30% too narrow, by our tests."], "caution": "Some of these results are doubtful; see the notes after them.", "values": {"host_band_gap_eV": 1.66, "stable_charges": [0, -1], "transition_levels": [{"charges": "0/-1", "above_valence_band_eV": null, "below_conduction_band_eV": null}]}, "structure": {"cell": {"a": 3.869, "c": 24.354}, "sites": [["In", "3a", 0, 0, 0], ["In", "3a", 0, 0, 0.1146], ["S", "3a", 0, 0, 0.2853], ["S", "3a", 0, 0, 0.4959]], "relaxed_in": "r²SCAN+rVV10", "starting_structure": "a calculated one from the Open Quantum Materials Database"}, "ground_state": {"method": "r²SCAN+rVV10", "program": "our DFT code", "energy_above_hull_meV_per_atom": 14, "magnetic_order": "none"}, "notes_on_the_results": {"notes": ["Charges from +1 to −1 were calculated, in a supercell of 48 atoms whose images lie 11.4 Å apart. There, at one mean-value k-point, away from Γ, VASP relaxed nine defect structures with PBEsol, and then, with r²SCAN+rVV10, the best at each charge that the defect held. A relaxation stops, often at its first step in the second functional, once it is predicted to gain under 4 meV more in the first or 8 meV in the second, and that gain is counted. One that runs out of steps may have up to 50 meV left. The size correction (after Kumagai and Oba) uses a static permittivity of 6.7 to 9.8 by axis. Of two sites it is on the one that is lowest at a charge of −1, by 0.00 eV in PBEsol. Its other charges were started only there, and on another site its levels may differ.", "VASP then ran HSE06 on three of the defect's structures and on the perfect cell, with the atoms held. Those are the states that were stable in r²SCAN or might become so, and the hybrid hasn't tested any other charge. The valence-band top is the perfect cell's highest level, moved by r²SCAN's step from its k-point to the true top, and the gap of 1.7 eV is HSE06's by our DFT code.", "A carrier is widely spread in the hybrid. In so small a cell its exchange with itself and the size correction then make its level too deep, so that isn't settled. In our tests such acceptors came out 0.15 to 0.35 eV deeper than measured.", "As the Fermi level rises through the gap, the defect's charge goes from 0 to −1. (0/−1) isn't settled, and came out 0.53 eV above the valence-band top and 1.13 eV below the conduction-band bottom. No positive state was found to be stable in the gap (though the crossing (+1/0) lies only 0.01 eV inside the valence band).", "Counting from the valence-band top, the study from r²SCAN+rVV10's energies, in the same gap, has (0/−1) at 0.32 eV.", "At a charge of −1, it has 3 In at 2.51 Å, where S had 3 In at 2.52 Å, and lies 0.3 Å off the site. At a charge of 0, with one unpaired electron and 30% of the atoms' spin on one P, it has 3 In at 2.50 Å, where S had 3 In at 2.52 Å.", "At a charge of 0 a carrier has a wide orbital, which in so small a cell gains up to 0.10 eV too much by exchange with itself, so it may be bound that much less.", "The remaining notes are on the crystal's structure and ground state.", "The crystal lies 14 meV per atom above another structure of this formula, a measured one (COD 1540925) in space group Pnnm."], "on_the_method": {"known_error": "Only two deep acceptors' levels were checked, which were 0.06 and 0.13 eV deeper than measured."}}, "run_times": {"this_property": ["Our DFT code, r²SCAN single point, 2 runs (4 atoms): 6 s (100 k-points) and 9 s (432 k-points) on 4 vCPUs (AMD EPYC).", "Our DFT code, r²SCAN single point with band energies, 2 runs (4 atoms, 100 k-points): 6 s (bands at 3 k-points) and 9 s (bands at 82 k-points) on 4 vCPUs (AMD EPYC).", "Our DFT code, HSE06 single point with band energies (4 atoms, 196 k-points, bands at 1 k-point): 36 s on 16 vCPUs (AMD EPYC).", "Our DFT code, r²SCAN single point with band energies (4 atoms, 256 k-points, bands at 4 k-points): 6 s on 4 vCPUs (AMD EPYC).", "Our DFT code, r²SCAN DFPT Γ-point phonons, permittivity and Born charges with their ground state (4 atoms, 256 k-points, 1,372-point k-mesh for the density and further k-points of its own for the field's response): 35 s on 16 vCPUs (AMD EPYC).", "pydefect, finite-size charge corrections, 11 runs: 2 to 3 s each on 4 vCPUs, summing to 24 s.", "Its runs, timed or not, include those on the perfect crystal, and the semilocal search for the defect's structures."]}}